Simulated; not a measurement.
{"film": "amorphous In–Ga oxide (In:Ga = 1:5)", "defect": "one added H", "method": "Plane-wave PAW DFT in VASP 6.6.1, with the potentials In_d, Ga_d_GW, Zn, O and H, at 450 eV, in a periodic amorphous cell of about 72 metal atoms, made self-consistent at the one k-point (¼, ¼, ¼). Each run begins with a rough one in PBEsol, which in a charged cell gives a BRMIX warning, as it starts from neutral atoms. Every run is a single point at a structure that r²SCAN relaxed in our DFT code, in a cell that a learned potential had quenched. A defect's structure is a minimum from a search about one site. It needn't be the lowest there, nor its charge the stable one. The cell has one defect for about 100 O, and a uniform background cancels any charge. Its O are matched to the perfect film's by the least movement, which also names any vacant site, and a distance from the defect is from the nearest of that site and its H. r²SCAN and LAK are meta-GGAs, and HSE06 is a screened hybrid. A hyperfine coupling, as ESR or ENDOR sees it, is between the cell's one unpaired electron and a nucleus, with the atoms at rest, scalar relativity and no spin–orbit coupling. It has an isotropic (Fermi contact) part and a dipolar one, and its principal values include both. The core's polarisation is included for O, and left out for the metals. The nuclear g-factors are 5.586 for ¹H, −0.758 for ¹⁷O, 1.231 for ¹¹⁵In, 1.344 for ⁶⁹Ga and 0.350 for ⁶⁷Zn, from PySCF's table. An atom's spin is that within its own sphere, so the atoms' spins add up to less than one, and H's small sphere holds only about 37% of a neutral H atom's. The spread is the share of the atoms over which the spin lies, by the participation ratio of their spins' sizes. The pattern's standard deviation is that in field of all the ESR lines together, resolved splittings included, from the couplings of all the cell's In, Ga and H, taken as those isotopes, over all directions, at a g of 2 and in a much greater field. It isn't one line's width, and where one nucleus gives most of it, ESR may see separate lines. In, Ga and Zn count as bonded to O within 2.65, 2.35 and 2.5 Å, and to H within 2.45, 2.2 and 2.25, and H to O within 1.3. Sites with no such form, which can be most of them, give no value. Two sites that lead to one form count once, and a quantity is over those that have it in all its methods.", "film's_making": "The film is modelled by 8 cubic, periodic and stoichiometric cells of 180 atoms, with no surface and no hydrogen of their own. A learned potential cooled each from a melt, at 10 K/ps from 1,900 to 700 K, at no pressure. r²SCAN relaxed the cells to zero pressure, though a cube keeps a shear stress of about 1 GPa, and aged them: it put a vacancy (neutral, and +2) or a proton at each O, or a hydride beside each metal atom, relaxed, undid that and relaxed again, and kept any form that was over 0.04 eV lower with no O–O or metal–metal bond. A wider search can still find lower ones. A sputtered or ALD film isn't made so, and its structure may differ.", "known_errors": "Such a form is almost never the stable one, and many sites have none. Of about 2,100, 99% lay over the mean of the two neighbouring charges in HSE06, and a neutral H atom by 1.7 to 3.2 eV. In eight small radicals in r²SCAN, each element's largest principal values were on average within 3% of those of PySCF with all electrons. In another, whose spin lies in a p orbital of O, r²SCAN's isotropic part there was 50% too large, and HSE06's 4%. At a Zn with spin in its d shell, the core's term that is left out can exceed the isotropic coupling. In six defects' cells in r²SCAN, four k-points moved the largest isotropic coupling by at most 3%, though in three the gap closed, so a larger cell, which wasn't tried, might not hold the electron so. LAK's and HSE06's values are at r²SCAN's structure, and would differ at their own. No second code has repeated a film.", "lab_check": "Against the largest principal values at ten nuclei, of interstitial Zn in ZnSe, H in CaF₂, muonium in MgO and the radicals ZnH, GaO and InO, HSE06's median miss was 5%, with eight within 30%, which passes our bars of 15% and three quarters. r²SCAN's was 5%, and LAK's 6%. But the only Ga and In among them, in GaO and InO, were 46 and 68% too small in HSE06, 30 and 44% in r²SCAN, and 10 and 12% in LAK. We found no measured coupling of a vacancy, or in a film.", "summary_of": "Hyperfine couplings", "density_g/cm³": 5.5, "cells": 5, "the standard deviation of the whole ESR pattern at charge 0 (with a neutral H atom or a hole on O), in mT": {"values": 5, "how_many_of_those_are_of_a_form_that": {"relaxes to another structure in HSE06": 3}, "mean": {"r²SCAN": 23.1, "LAK": 23.2, "HSE06": 23.3}, "standard_deviation": {"r²SCAN": 1.4, "LAK": 1.4, "HSE06": 1.5}}, "¹H's isotropic coupling at an H that isn't a hydroxyl's at charge 0 (with a neutral H atom or a hole on O), in MHz": {"values": 5, "how_many_of_those_are_of_a_form_that": {"relaxes to another structure in HSE06": 3}, "mean": {"r²SCAN": 1233, "LAK": 1235, "HSE06": 1248}, "standard_deviation": {"r²SCAN": 81, "LAK": 82, "HSE06": 91}, "most": {"r²SCAN": 1324, "LAK": 1327, "HSE06": 1347}}, "⁶⁹Ga's isotropic coupling at the metal with the most spin at charge 0 (with a neutral H atom or a hole on O), in MHz": {"values": 5, "how_many_of_those_are_of_a_form_that": {"relaxes to another structure in HSE06": 3}, "mean": {"r²SCAN": -90, "LAK": -92, "HSE06": -84}, "standard_deviation": {"r²SCAN": 62, "LAK": 63, "HSE06": 57}, "least": {"r²SCAN": -132, "LAK": -138, "HSE06": -123}}}